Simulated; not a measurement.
{"formula": "HfZrO4", "space_group": "Cmmm", "property": "a dopant's or impurity's charge states, levels and formation energy", "of": {"defect": "Al on Zr's site"}, "series": ["Guests on Zr's site in HfZrO4 (Cmmm)", "Al on Zr's site in different crystals"], "results": {"r²SCAN": {"method": {"name": "r²SCAN supercell at one k-point, searched from several starting structures in PBEsol, corrected for its size, and set against HSE06's band edges, with the energies of the states that are stable or nearly so from a larger supercell of 144 atoms", "program": "VASP 6.6.1 for the supercells and the alignment of the band edges, and our DFT code for the host's permittivities, gap in HSE06 and competing phases, with our own scripts for the search, the relaxations and the size correction", "known_error": "As it's run here, 23 levels of single acceptors were 0.20 eV from measured ones on average, or 48% of their mean depth, and mostly too deep. It gave no value for 1 more, which may be the harder ones. The tests of the method as it's run here weren't blind: the calculation, and our rules for which values count, were refined after results on those cases had been seen, though nothing was fitted to them. With earlier builds and no larger supercell, a blind test missed our pass mark on 15 acceptors, whose depths were 0.20 eV from measured ones on average (75% of the mean depth), and mostly too large. Localised holes have come out as much as 0.8 eV too deep, which for Zn in Ga₂O₃ was 108% of the measured depth. Formation energies were checked only for 8 interstitial 3d metals in Si, and were 0.43 eV (16%) from measured ones on average, and mostly too low.", "formation_energies": "They are VASP's, all raised by 0.01 eV, which is our DFT code's difference from it on single points at a charge of −1, each with its own elements. That is because VASP's PAW files here are lighter."}, "values": {"host_band_gap_in_HSE06_eV": 5.3, "stable_charges": [1, 0, -1], "further_charges_may_be_stable": true, "transition_levels": [{"charges": "+1/0", "above_valence_band_eV": null, "below_conduction_band_eV": null}, {"charges": "0/-1", "rests_on": "the carrier's orbital in the distorted cell without it, which avoids self-interaction", "above_valence_band_eV": 0.99, "below_conduction_band_eV": 4.31, "kind": "hole localised at the defect"}], "formation_energy_with_fermi_level_at_valence_band_top_eV": {"+1": 2.02, "0": 2.15, "-1": 3.15}, "formation_energy_with_fermi_level_in_mid_gap_eV": 0.5, "growth_for_these_energies": {"favours_the_defect": "most", "chemical_potentials_from_elements_at_0_K_eV": {"Al": -6.62, "Zr": -9.04}, "in_equilibrium_with": ["the phases into which the crystal would decompose, in its place", "O₂ gas at 1000 K and 1 bar", "solid Al₂O₃ from the Materials Project", "solid ZrO₂ from the Materials Project"]}, "unpaired_electrons": {"+1": 0, "0": 1, "-1": 0}, "capture_of_a_carrier": {"charge_before": 0, "captures": "electron", "zero_phonon_line_eV": 4.31, "relaxation_energy_eV": 1.38, "mean_phonon_energy_meV": 51, "huang_rhys_factor": 26.8, "classical_barrier_to_nonradiative_capture_eV": 1.56, "emission_peak_if_radiative_eV": 2.93, "emission_width_at_300_K_eV": 0.72}}, "bader_charges": {"method": "Bader's partition of r²SCAN's density in our DFT code, on VASP's structures and spins, in units of e. They are usually much smaller than formal charges.", "by_the_cell's_charge": {"+1": {"guest": 2.6, "atom_that_it_replaces": 2.72, "nearest_neighbours": [{"element": "O", "count": 6, "mean_charge": -1.24, "in_the_perfect_crystal": -1.36}]}, "−1": {"guest": 2.6, "atom_that_it_replaces": 2.72, "nearest_neighbours": [{"element": "O", "count": 6, "mean_charge": -1.44, "in_the_perfect_crystal": -1.36}]}}}, "second_code": {"method": "Our DFT code repeated the stable states in r²SCAN as single points on VASP's structures and spins, with its own PAW files and its own energies of the elements. It then searched each for a lower electronic state, with the spin free and the atoms held. The structures, the band edges, any change in a larger supercell and any hydrogen-like estimate are taken from the first calculation, so those aren't checked. For a localised carrier only the closed shell at its structure was repeated, since its energy is taken from that.", "levels_above_valence_band": {"(0/−1)": {"VASP_eV": 0.99, "dft_eV": 0.98, "difference_as_percent_of_the_gap": -0.1}}, "formation_energy_from_the_elements_in_mid_gap": {"VASP_eV": 2.91, "dft_eV": 2.92, "difference_as_percent": 0.3}, "search_by_charge": {"+1": "It found no state more than 0.05 eV lower.", "−1": "It found no state more than 0.05 eV lower."}}}, "HSE06": {"method": {"name": "HSE06 supercell at one k-point, with the atoms relaxed from where r²SCAN left them after a search in PBEsol, and also from where the other hybrid did, and corrected for its size, with r²SCAN's changes of energy in a larger supercell of 144 atoms", "program": "Our DFT code, after the semilocal runs in VASP 6.6.1, with our own scripts for the search, the relaxations and the size correction", "known_error": "As it's run here, 22 levels of single acceptors were 0.12 eV from measured ones on average, or 29% of their mean depth. It gave no value for 2 more, which may be the harder ones. The tests of the method as it's run here weren't blind: the calculation, and our rules for which values count, were refined after results on those cases had been seen, though nothing was fitted to them. It usually binds a localised hole less deeply than the study in r²SCAN does."}, "values": {"host_band_gap_eV": 5.36, "stable_charges": [3, 2, 1, -1], "further_charges_may_be_stable": true, "transition_levels": [{"charges": "+3/+2", "above_valence_band_eV": 0.42, "below_conduction_band_eV": 4.94}, {"charges": "+2/+1", "above_valence_band_eV": 0.62, "below_conduction_band_eV": 4.74}, {"charges": "+1/-1", "above_valence_band_eV": 0.73, "below_conduction_band_eV": 4.63}]}}, "DD-RSH-CAM": {"method": {"name": "DD-RSH-CAM supercell at one k-point, with the atoms relaxed from where r²SCAN left them after a search in PBEsol, and also from where the other hybrid did, and corrected for its size, with r²SCAN's changes of energy in a larger supercell of 144 atoms", "program": "Our DFT code, after the semilocal runs in VASP 6.6.1, with our own scripts for the search, the relaxations and the size correction", "known_error": "As it's run here, 20 levels of single acceptors were 0.53 eV from measured ones on average, or 122% of their mean depth, and mostly too deep. We count that as a miss. It gave no value for 4 more, which may be the harder ones. The tests of the method as it's run here weren't blind: the calculation, and our rules for which values count, were refined after results on those cases had been seen, though nothing was fitted to them. Localised holes have come out over 1 eV too deep, which for Li in MgO is over 150% of the measured depth."}, "values": {"host_band_gap_eV": 6.52, "stable_charges": [3, 2, 0, -1], "transition_levels": [{"charges": "+3/+2", "above_valence_band_eV": 1.25, "below_conduction_band_eV": 5.27}, {"charges": "+2/0", "above_valence_band_eV": 1.49, "below_conduction_band_eV": 5.03}, {"charges": "0/-1", "above_valence_band_eV": 1.74, "below_conduction_band_eV": 4.78}], "capture_of_a_carrier": {"charge_before": 0, "captures": "electron", "zero_phonon_line_eV": 4.78, "relaxation_energy_eV": 1.72, "mean_phonon_energy_meV": 52, "huang_rhys_factor": 32.9, "classical_barrier_to_nonradiative_capture_eV": 1.36, "emission_peak_if_radiative_eV": 3.06, "emission_width_at_300_K_eV": 0.81}, "further_charges_may_be_stable": true}}}, "agreement": "The functionals r²SCAN, HSE06 and DD-RSH-CAM agree that this defect can turn positive (a donor level) or negative (an acceptor level), but not on its charges: in r²SCAN it is stable at a charge of +1, 0 and −1; in HSE06 at +3, +2, +1 and −1; in DD-RSH-CAM at +3, +2, 0 and −1. A level counts here however deep it is, and needn't dope the crystal. In r²SCAN a state at a disputed charge isn't counted, so that difference may not be real. Further charges may be stable in each. Of the levels that can be compared, (+3/+2) differs most: HSE06 and DD-RSH-CAM put it 8% and 19% of the way up their gaps, and differ by 11% of the gap. Levels that aren't settled in r²SCAN are left out of this comparison, and may differ more. These results aren't independent: the hybrids start from r²SCAN's structures and spins, or from each other's, and try no other charge, and r²SCAN takes HSE06's band edges. At a charge of +3 the two hybrids ended in different structures. Each tried the other's only where its notes say so, and no value of r²SCAN's comes from either.", "formation_energy_from_the_elements_in_mid_gap": {"about": "The guest comes from its element at 0 K, and any atom that it replaces returns to its own, so no compound limits their chemical potentials. The Fermi level is in the middle of HSE06's gap, and each method has its own lowest charge there. The elements have r²SCAN's structures and magnetic orders in each method, but for weak moments and moves worth under 0.05 eV, and any change that r²SCAN found in a larger supercell is added in each. Unless it's noted otherwise, the r²SCAN and rev-vdW-DF2 values are VASP's, shifted by our DFT code's difference from it on single points in r²SCAN. The HSE06 value comes from the same code and supercells as its levels, with no dispersion forces. The rev-vdW-DF2 value comes from single points in VASP on r²SCAN's structures and spins, at each charge within 0.5 eV of the lowest in r²SCAN. HSE06's and rev-vdW-DF2's formation energies haven't been checked against measurements. HSE06's value rests on elemental Zr, and a hybrid is poorly suited to a metal with partly filled d bands.", "r²SCAN": {"program": "VASP, shifted towards our DFT code", "charge": -1, "energy_eV": 2.92}, "HSE06": {"program": "our DFT code", "charge": -1, "energy_eV": 3.12, "by_charge_with_fermi_level_at_valence_band_top_eV": {"+3": 3.3, "+2": 3.72, "+1": 4.34, "−1": 5.8}}, "rev-vdW-DF2": {"program": "VASP, shifted towards our DFT code", "charge": -1, "energy_eV": 2.51}, "agreement": {"on_the_sign": "they agree", "spread_eV": 0.61, "spread_as_percent_of_the_mean_size": 21}}, "explaining_quantities": {"about": "These are for the first supercell, and the charges that came out stable, except those whose energy is only an estimate. Each functional relaxes from the last one's structure, and stops once it's predicted to gain under 8 meV more (16 in r²SCAN, after its first step), so distances may be a few hundredths of an Å off its own minimum, or still the last one's. One k-point can split bonds that should be equal, by as much as 6% for a soft centre in a narrow gap, and so a splitting of that size doesn't show a real distortion. A guest's move off its site may be false too. Orbitals are Kohn–Sham ones at the supercell's one k-point, which misses the band edges, and count from that functional's own valence-band top with no correction for the cell's charge, so they aren't transition levels. The nearest atoms needn't all be bonded.", "host_band_edges_on_r²SCAN's_structure_with_the_mean_potentials_aligned": {"r²SCAN": {"valence_band_top_eV": 0.0, "conduction_band_bottom_eV": 4.17}, "HSE06": {"valence_band_top_eV": -0.7, "conduction_band_bottom_eV": 4.59}}, "host_static_permittivity_in_r²SCAN_principal_values": [27.3, 30.3, 32.2], "r²SCAN": {"moments_and_shares": "within VASP's atomic spheres", "nearest_atoms_of_the_replaced_atom_Å": {"O": [2.11, 2.11, 2.11, 2.11, 2.11, 2.11]}, "by_charge": {"+1": {"nearest_atoms_Å": {"O": [1.84, 1.86, 1.95, 1.97, 2.02, 2.03]}, "guest_off_its_site_Å": 0.29, "largest_move_of_a_host_atom_Å": 0.97, "the_cell's_moment_μB": 0, "highest_filled_orbital": {"eV": -0.05, "percent_on_the_guest": 0}, "lowest_empty_orbital": {"eV": 3.28, "percent_on_the_guest": 0}}, "0": {"nearest_atoms_Å": {"O": [1.91, 1.97, 1.98, 1.98, 1.98, 2.06]}, "guest_off_its_site_Å": 0.11, "largest_move_of_a_host_atom_Å": 0.17, "percent_of_the_trapped_carrier_on_the_guest": 0}, "-1": {"no_atom_moved_in_this_functional": true, "nearest_atoms_Å": {"O": [1.98, 1.99, 2.0, 2.0, 2.0, 2.04]}, "guest_off_its_site_Å": 0.02, "largest_move_of_a_host_atom_Å": 0.12, "the_cell's_moment_μB": 0, "highest_filled_orbital": {"eV": -0.03, "percent_on_the_guest": 0}, "lowest_empty_orbital": {"eV": 4.32, "percent_on_the_guest": 1}}}}, "HSE06": {"moments_and_shares": "Hirshfeld's and Voronoi's, in our DFT code", "nearest_atoms_of_the_replaced_atom_Å": {"O": [2.1, 2.1, 2.1, 2.1, 2.11, 2.11]}, "by_charge": {"+3": {"nearest_atoms_Å": {"O": [1.73, 1.79, 1.8, 1.95, 1.97, 2.34]}, "guest_off_its_site_Å": 0.57, "largest_move_of_a_host_atom_Å": 1.42, "the_cell's_moment_μB": 0, "highest_filled_orbital": {"eV": -0.14, "percent_on_the_guest": 0}, "lowest_empty_orbital": {"eV": 4.57, "percent_on_the_guest": 0}}, "+2": {"nearest_atoms_Å": {"O": [1.79, 1.84, 1.92, 1.93, 1.97, 2.08]}, "guest_off_its_site_Å": 0.36, "largest_move_of_a_host_atom_Å": 1.14, "the_cell's_moment_μB": 1, "moment_on_the_guest_μB": 0.01, "highest_filled_orbital": {"eV": -0.13, "percent_on_the_guest": 0}, "lowest_empty_orbital": {"eV": 1.97, "percent_on_the_guest": 0}}, "+1": {"nearest_atoms_Å": {"O": [1.83, 1.85, 1.94, 1.98, 2.02, 2.04]}, "guest_off_its_site_Å": 0.29, "largest_move_of_a_host_atom_Å": 0.99, "the_cell's_moment_μB": 0, "highest_filled_orbital": {"eV": -0.04, "percent_on_the_guest": 0}, "lowest_empty_orbital": {"eV": 4.98, "percent_on_the_guest": 0}}, "-1": {"no_atom_moved_in_this_functional": true, "nearest_atoms_Å": {"O": [1.97, 1.98, 1.99, 1.99, 2.0, 2.03]}, "guest_off_its_site_Å": 0.02, "largest_move_of_a_host_atom_Å": 0.12, "the_cell's_moment_μB": 0, "highest_filled_orbital": {"eV": -0.02, "percent_on_the_guest": 0}, "lowest_empty_orbital": {"eV": 5.47, "percent_on_the_guest": 1}}}}, "DD-RSH-CAM": {"moments_and_shares": "Hirshfeld's and Voronoi's, in our DFT code", "nearest_atoms_of_the_replaced_atom_Å": {"O": [2.09, 2.09, 2.09, 2.09, 2.11, 2.11]}, "by_charge": {"+3": {"nearest_atoms_Å": {"O": [1.72, 1.76, 1.8, 1.86, 2.01, 2.66]}, "guest_off_its_site_Å": 0.63, "largest_move_of_a_host_atom_Å": 1.55, "the_cell's_moment_μB": 0, "highest_filled_orbital": {"eV": -0.12, "percent_on_the_guest": 0}, "lowest_empty_orbital": {"eV": 6.21, "percent_on_the_guest": 1}}, "+2": {"nearest_atoms_Å": {"O": [1.8, 1.84, 1.89, 1.91, 2.02, 2.05]}, "guest_off_its_site_Å": 0.33, "largest_move_of_a_host_atom_Å": 1.1, "the_cell's_moment_μB": 1, "moment_on_the_guest_μB": 0.01, "highest_filled_orbital": {"eV": -0.14, "percent_on_the_guest": 0}, "lowest_empty_orbital": {"eV": 4.01, "percent_on_the_guest": 0}}, "0": {"nearest_atoms_Å": {"O": [1.88, 1.97, 1.97, 1.97, 1.97, 2.11]}, "guest_off_its_site_Å": 0.16, "largest_move_of_a_host_atom_Å": 0.17, "the_cell's_moment_μB": 1, "moment_on_the_guest_μB": 0.01, "highest_filled_orbital": {"eV": -0.11, "percent_on_the_guest": 0}, "lowest_empty_orbital": {"eV": 3.85, "percent_on_the_guest": 1}}, "-1": {"nearest_atoms_Å": {"O": [1.98, 1.98, 1.99, 1.99, 2.01, 2.04]}, "guest_off_its_site_Å": 0.02, "largest_move_of_a_host_atom_Å": 0.12, "the_cell's_moment_μB": 0, "highest_filled_orbital": {"eV": -0.06, "percent_on_the_guest": 0}, "lowest_empty_orbital": {"eV": 6.62, "percent_on_the_guest": 1}}}}}, "structure": {"host": {"relaxed_in": "r²SCAN", "relaxed_by": "our DFT code", "cell": {"a": 6.855, "b": 6.871, "c": 3.238}, "sites": [["Hf", "2a", 0, 0, 0], ["Zr", "2c", 0.5, 0, 0.5], ["O", "4g", 0.3043, 0, 0], ["O", "4j", 0, 0.1935, 0.5]], "starting_structure": "a calculated one from the Materials Project"}, "defect_in_r²SCAN": {"supercell_vectors_Å": [[6.855, -6.871, 0.0], [-6.855, -6.871, 0.0], [0.0, 0.0, -9.715]], "the_16_nearest_atoms_from_the_guest_by_charge_Å": {"+1": [["O", -0.17, 1.83, -0.07], ["O", 1.17, -0.25, 1.42], ["O", -0.6, -1.74, -0.66], ["O", 1.2, -0.09, -1.56], ["O", -1.32, -0.61, -1.4], ["O", -1.41, -0.17, 1.45], ["Zr", -0.17, -0.26, 3.09], ["Zr", 0.05, -0.23, -3.31], ["Hf", -0.16, 3.13, 1.55], ["O", 3.33, 1.1, -0.04], ["Hf", -0.16, 3.19, -1.66], ["Hf", 3.25, -0.24, 1.56], ["Hf", 3.25, -0.22, -1.65], ["O", 3.32, -1.56, -0.06], ["O", -0.15, 1.85, 3.19], ["O", -3.54, 1.08, -0.1]], "0": [["O", 0.0, 1.91, 0.0], ["O", -1.29, -0.1, 1.49], ["O", -1.29, -0.1, -1.49], ["O", 1.3, -0.1, 1.49], ["O", 1.3, -0.1, -1.49], ["O", 0.0, -2.06, 0.0], ["Zr", 0.0, -0.14, 3.17], ["Zr", 0.0, -0.14, -3.17], ["Hf", 0.0, 3.24, 1.6], ["Hf", 0.0, 3.24, -1.6], ["O", -3.44, 1.22, 0.0], ["O", 3.45, 1.22, 0.0], ["Hf", -3.35, -0.11, 1.6], ["Hf", -3.36, -0.11, -1.6], ["Hf", 3.36, -0.11, 1.6], ["Hf", 3.36, -0.11, -1.6]], "-1": [["O", -1.29, 0.01, 1.5], ["O", -1.29, 0.01, -1.51], ["O", 1.31, 0.01, 1.51], ["O", 1.31, 0.01, -1.51], ["O", 0.01, -2.0, 0.0], ["O", 0.01, 2.04, 0.0], ["Zr", 0.01, 0.02, 3.17], ["Zr", 0.01, 0.02, -3.18], ["O", -3.43, -1.31, 0.0], ["O", -3.43, 1.35, 0.0], ["O", 3.45, -1.31, 0.0], ["O", 3.45, 1.35, 0.0], ["Hf", 0.01, -3.34, -1.6], ["Hf", 0.01, -3.35, 1.59], ["Hf", -3.35, 0.02, 1.6], ["Hf", -3.35, 0.02, -1.61]]}}}, "notes": {"on all the methods": ["Charges from +3 to −1 were calculated, in a supercell of 72 atoms whose images lie 9.7 Å apart. There, at one mean-value k-point, away from Γ, VASP relaxed 70 defect structures with PBEsol, and then, with r²SCAN, the best at each charge that the defect held. A relaxation stops, often at its first step in the second functional, once it is predicted to gain under 4 meV more in the first or 8 meV in the second (16 after its first step), and that gain is counted. One that runs out of steps may have up to 50 meV left. The size correction (after Kumagai and Oba) uses a static permittivity of 27 to 32 by axis. Of the structures in PBEsol, 40 began from random distortions, at charges of +3, +2, +1 and −1, and 24 of these came to no usable end. Where PBEsol left other forms near the best there, the lowest few were relaxed in r²SCAN too. That stage, with its finds carried to nearby charges, lowered the first supercell's own state by 0.67 eV at +2.", "Only the nearest neighbours are listed, so longer bonds may be left out.", "Every value leaves out spin–orbit coupling, which in r²SCAN hardly changes the host's gap.", "The host was relaxed with its symmetry kept. On a coarser k-mesh that both codes took, VASP's gap with the supercell's PAW files differs from our DFT code's in HSE06 by −0.014 eV (−0.3%), and in DD-RSH-CAM by −0.007 eV (−0.1%).", "DD-RSH-CAM's share of exact exchange comes from the electronic permittivity in r²SCAN, and wasn't made self-consistent. Fitted to the screening in the random-phase approximation on r²SCAN's bands, its inverse range is 1.44 Å⁻¹.", "The search can still miss a lower structure. In 91 settled defects of a random sample, twelve further random starting structures at each charge that they held lowered the least energy at some Fermi level by over 0.1 eV in 11, in r²SCAN's first supercell. The median of those falls was 0.4 eV (17% of the gap), and the largest 1.9 eV. Counting unstable charges too, 27 of 424 states fell by over 0.1 eV. This record's values include no such further random structures.", "To scale any error here, 0.1 eV is 1.9% of this crystal's gap in HSE06. The tests and other runs of ours that the methods' notes cite mostly used earlier builds of the programs."], "on r²SCAN": ["Aligned by the mean electrostatic potential, HSE06's valence-band top lies 0.70 eV below r²SCAN's, and its conduction-band bottom 0.42 eV above r²SCAN's, whose gap is 4.17 eV with the supercell's settings. Unless it is said below, a deep level stays put while those edges move, so its depth changes by that edge's shift.", "With r²SCAN, VASP also relaxed the states that are stable or nearly so in a larger supercell, of 144 atoms whose images lie 13.7 Å apart, and corrected them likewise. That changed their energies by −0.03 eV at +1, −0.10 eV at 0 with the hole trapped and −0.05 eV at −1. The results include those changes, while the structures and the relaxation that follows a capture are the first cell's. Any other charge takes the change of the nearest one that was repeated without a trapped carrier. Counting from the valence-band top, the first cell alone gave (+1/0) unsettled at 0.21 eV; (0/−1) at 0.93 eV.", "The level (+1/0) isn't settled, since if the localised hole comes out too deep, it comes out too near the valence band. The crossing (+1/−1) doesn't depend on that, and lies 0.56 eV above the valence-band top. At the level (0/−1) the hole is localised on a single O (one with 1 Al and 2 Hf neighbours). Its energy is taken from the orbital that it empties, in the distorted cell with that orbital filled, since r²SCAN would spread it out, and moves with the valence-band top from r²SCAN to HSE06.", "At a charge of −1, it has 6 O at 1.98 to 2.04 Å, where Zr had 6 O at 2.10 Å. At a charge of +1, it has 6 O at 1.84 to 2.03 Å, where Zr had 6 O at 2.10 Å, and lies 0.3 Å off the site, and one O atom has moved 1.0 Å off its site, and two O have formed a bond of 1.53 Å. At a charge of 0 the defect has the localised hole. 80% of its orbital is on one O. The O's bond to Al, of 2.00 Å, lengthens by 0.05 Å, and its 2 bonds to Hf, of 2.08 Å, lengthen by 0.22 Å.", "These energies put the crystal 53 meV per atom above its competing phases of other formulas, so it is taken as level with them, which narrows the chemical potentials' range or fixes them.", "At a charge of 0 the defect can capture an electron from the conduction-band bottom, which frees 4.31 eV. The atoms then move, by 3.6 amu^½ Å in mass-weighted distance, and give 1.38 eV to phonons, so the emission peaks at 2.93 eV. Of that relaxation, 0.38 eV is the correction for the cell's size, mostly for the ions' polarisation beyond it. The motion and its forces are only those within the cell. By the forces that set off that motion, the phonons' mean energy is 51 meV, and so the Huang–Rhys factor is 27. That makes the band 0.63 eV wide at half its height in the cold, and 0.72 eV at 300 K. The two states' parabolas cross 1.6 eV up, which is the classical barrier to capture without light. Any error in HSE06's gap passes into these energies. Stiff modes rule the phonons' mean energy, so the Huang–Rhys factor is a lower bound. The electron is taken from its band's edge, though by this method it first traps itself in this crystal, by 0.37 eV, which would lower the zero-phonon line by as much. In our tests of an earlier version of this method in GaN, emission peaks were 0.15 to 0.9 eV too low, or 4 to 26% of its gap.", "These further numbers aren't settled. A state at a charge of +2 isn't counted, since this method can't put a further, loosely held hole on the same footing as the trapped first one. If it is counted, then by r²SCAN's own states, at +3, +2, +1, 0 and −1, without the trapped one, (+2/−1) lies 0.60 eV above the valence-band top.", "By this method a hole also traps itself in the perfect crystal, by 0.34 eV, so no more than the rest of its depth binds it to the defect.", "These numbers aren't settled, and are only for information. Counted from the valence-band top, the runs put the level (+1/0) at 0.13 eV.", "O₂ is taken as no richer than at 1000 K and 1 bar, and all else is at 0 K. With the Fermi level less than 2.15 eV below the conduction-band bottom its energy is below zero, so it would form until it had pushed the Fermi level back. No growth is in equilibrium with so unstable a crystal. ", "HSE06 often makes so wide a gap too narrow, by a few tenths of an eV or, in the widest, by over 2 eV, so levels may lie further from one edge or both than is given, and one just inside the true gap may be missed. The edges' error also passes into the formation energies of charged states, and of those with a shallow or localised carrier.", "The chemical potentials rest on energies at 0 K in r²SCAN, by our DFT code, of the elements, the host and any competing phases, each relaxed within its symmetry and searched for lower magnetic states in small cells. Those phases were picked from lists of known and predicted crystals by earlier calculations and learned potentials' estimates, so one may have been missed. Unmeasured cells that seem to be only the host with a little of the guest weren't counted.", "Between the charges +1 and −1 this Al's Bader charge changes by only 0.01 e, so the carriers that make that difference probably lie mostly on the host's atoms.", "This Al has no valence electron left to give once the defect's charge is −1, so at +1 the further holes are on the host's atoms."], "on HSE06": ["Our DFT code then relaxed the perfect cell and eight of the defect's structures in HSE06, on the same lattice. The perfect cell's atoms moved by up to 0.01 Å, which gained 0.09 eV, and the defect's structures were given the same moves beforehand. The valence-band top and the gap of 5.36 eV are HSE06's by our DFT code for the crystal's own cell, whose atoms were relaxed likewise, but on a k-mesh and with its symmetry kept. That widened the gap by 0.06 eV.", "At each structure's end our DFT code searched for a lower electronic state, with the net spin free. The atoms were held in that search, so it can miss a state that is lower only once they have moved. For the states that count it found none more than 0.03 eV lower.", "At a charge of +3 the defect was also relaxed from the structure and spin that it has in DD-RSH-CAM, which gave no clearly lower state that it holds tightly. At a charge of 0 the defect was also relaxed from the structure and spin that it has in DD-RSH-CAM, which gave no clearly lower state that it holds tightly.", "With r²SCAN, VASP also relaxed the states that are stable or nearly so in a larger supercell, of 144 atoms whose images lie 13.7 Å apart, and corrected them likewise. That changed their energies by −0.03 eV at +1, −0.10 eV at 0 and −0.05 eV at −1. HSE06 wasn't run in that cell, and its energies at those charges are given the same changes. Any other charge takes the change of the nearest one that was repeated without a trapped carrier. Where its own hole is spread and not trapped, that state takes the change of the one without it.", "As the Fermi level rises through the gap, the defect's charge goes from +3 to +2, then +1, then −1. (+3/+2) lies 0.42 eV above the valence-band top and 4.94 eV below the conduction-band bottom. (+2/+1) lies 0.62 eV above the valence-band top and 4.74 eV below the conduction-band bottom. (+1/−1) lies 0.73 eV above the valence-band top and 4.63 eV below the conduction-band bottom. It takes more than one electron at once, but there the charge 0 lies 0.03 eV higher, so near that a negative U isn't shown.", "Counting from the valence-band top, the study from r²SCAN's energies, in HSE06's gap of 5.30 eV on r²SCAN's structure, has (+1/0) unsettled at 0.13 eV; (0/−1) at 0.99 eV. That study's energy at a charge of 0 isn't plain r²SCAN's, whose self-interaction tends to spread a carrier. The trapped hole's energy is taken from its orbital, as calculated in the same structure without that carrier.", "At a charge of −1, it has 6 O at 1.97 to 2.03 Å, where Zr had 6 O at 2.10 Å. At a charge of +1, it has 6 O at 1.83 to 2.04 Å, where Zr had 6 O at 2.10 Å, and lies 0.3 Å off the site, and one O atom has moved 1.0 Å off its site, and two O have formed a bond of 1.49 Å. At a charge of +2, with one unpaired electron and 87% of the atoms' spin on two O, it has 6 O at 1.79 to 2.08 Å, where Zr had 6 O at 2.10 Å, and lies 0.4 Å off the site, and one O atom has moved 1.1 Å off its site, and two O have formed a bond of 1.44 Å. At a charge of +3, it has 5 O at 1.73 to 1.97 Å, where Zr had 6 O at 2.10 Å (of which 1 O is now 2.34 Å away), and lies 0.6 Å off the site, and one O atom has moved 1.4 Å off its site, and two O have formed a bond of 1.44 Å.", "The defect's own relaxation in HSE06 gained 1.32 eV at +3, 0.16 eV at +2, 0.03 eV at +1, 0.01 eV at 0 and 0.00 eV at −1. With self-interaction taken out, the study in r²SCAN traps a hole 0.99 eV from the valence-band top, at a charge of 0. Methods can differ by half an eV or more on such a carrier, even on one structure.", "The following capture's numbers are only for information, and aren't settled, since one of its two states isn't counted as stable. At a charge of 0 the defect can capture an electron from the conduction-band bottom, which frees 4.65 eV. The atoms then move, by 3.8 amu^½ Å in mass-weighted distance, and give 1.58 eV to phonons, so the emission peaks at 3.08 eV. Of that relaxation, 0.38 eV is the correction for the cell's size, mostly for the ions' polarisation beyond it. The motion and its forces are only those within the cell. By the forces that set off that motion, the phonons' mean energy is 52 meV, and so the Huang–Rhys factor is 30. That makes the band 0.68 eV wide at half its height in the cold, and 0.77 eV at 300 K. The two states' parabolas cross 1.5 eV up, which is the classical barrier to capture without light. Any error in HSE06's gap passes into these energies. This capture is at the level (0/−1), 0.70 eV above the valence-band top and 4.65 eV below the conduction-band bottom. That isn't among the levels above, since the state at a charge of 0 misses being stable by 0.03 eV where it comes nearest. In that state, with one unpaired electron and 82% of the atoms' spin on one O, it has 6 O at 1.90 to 2.07 Å, where Zr had 6 O at 2.10 Å.", "The charge +2 is stable by only 0.10 eV, which is within this method's error, so it may not be stable at all. HSE06 often makes so wide a gap too narrow, by a few tenths of an eV or, in the widest, by over 2 eV, so levels may lie further from one edge or both than is given, and one just inside the true gap may be missed.", "The search can miss holes that are trapped on separate anions, and the hybrid was given a further start for them only where its notes say so, on one choice of atoms. So a state with several holes may lie lower than any here, by some tenths of an eV or more, which would move or add levels on the valence band's side.", "At a charge of +3, some of the holes are in a bond between the host's own O atoms. In HSE06 the lowest such bond that we found in the perfect crystal, calculated likewise, has its own level (+2/0) 0.17 eV above the valence-band top. To move two of the defect's holes into one far away would cost 0.71 eV at +3 (by that bond's energy in the first supercell). The perfect crystal wasn't tried with several such bonds, which may attract each other, so a level at which a second one forms may still be the host's.", "This Al has no valence electron left to give once the defect's charge is −1, so at +1 and +3 the further holes are on the host's atoms."], "on DD-RSH-CAM": ["Our DFT code then relaxed the perfect cell and seven of the defect's structures in DD-RSH-CAM, on the same lattice. The perfect cell's atoms moved by up to 0.02 Å, which gained 0.13 eV, and the defect's structures were given the same moves beforehand. The valence-band top and the gap of 6.52 eV are DD-RSH-CAM's by our DFT code for the crystal's own cell, whose atoms were relaxed likewise, but on a k-mesh and with its symmetry kept. That widened the gap by 0.09 eV. DD-RSH-CAM's share of exact exchange falls from 100% at short range to 22% at long range, which is the inverse of the crystal's electronic permittivity, and is half way between at 0.3 Å. Where a band edge is made of d levels whose shell isn't full, DD-RSH-CAM's gap can be far too wide: by 1 to 3 eV in the monoxides from MnO to NiO (Liu et al., 2020, J. Phys.: Condens. Matter 32, 015502). In our tests it is 0.7 eV too wide in TiO₂, whose shell is empty, and in LiCoO₂, whose cobalt has no moment, it is 6.5 eV where HSE06 gives 4.2.", "At each structure's end our DFT code searched for a lower electronic state, with the net spin free. The atoms were held in that search, so it can miss a state that is lower only once they have moved. For the states that count it found none more than 0.03 eV lower.", "At a charge of +3 the defect was also relaxed from the structure and spin that it has in HSE06, which gave the state that counts, whose gain on relaxing is from there.", "With r²SCAN, VASP also relaxed the states that are stable or nearly so in a larger supercell, of 144 atoms whose images lie 13.7 Å apart, and corrected them likewise. That changed their energies by −0.03 eV at +1, −0.10 eV at 0 and −0.05 eV at −1. DD-RSH-CAM wasn't run in that cell, and its energies at those charges are given the same changes. Any other charge takes the change of the nearest one that was repeated without a trapped carrier. Where its own hole is spread and not trapped, that state takes the change of the one without it.", "As the Fermi level rises through the gap, the defect's charge goes from +3 to +2, then 0, then −1. (+3/+2) lies 1.25 eV above the valence-band top and 5.27 eV below the conduction-band bottom. (+2/0) lies 1.49 eV above the valence-band top and 5.03 eV below the conduction-band bottom. It takes more than one electron at once (negative U), and there the charge +1 lies 0.14 eV higher. (0/−1) lies 1.74 eV above the valence-band top and 4.78 eV below the conduction-band bottom.", "Counting from the valence-band top, the study from r²SCAN's energies, in HSE06's gap of 5.3 eV, has (+1/0) unsettled at 0.13 eV; (0/−1) at 0.99 eV. That puts (0/−1) 4.31 eV below HSE06's conduction-band bottom. That study's energy at a charge of 0 isn't plain r²SCAN's, whose self-interaction tends to spread a carrier. The trapped hole's energy is taken from its orbital, as calculated in the same structure without that carrier.", "At a charge of −1, it has 6 O at 1.98 to 2.04 Å, where Zr had 6 O at 2.09 Å. At a charge of 0, with one unpaired electron and 88% of the atoms' spin on one O, it has 6 O at 1.88 to 2.11 Å, where Zr had 6 O at 2.09 Å. At a charge of +2, with one unpaired electron and 85% of the atoms' spin on one O, it has 6 O at 1.80 to 2.05 Å, where Zr had 6 O at 2.09 Å, and lies 0.3 Å off the site, and one O atom has moved 1.1 Å off its site, and two O have formed a bond of 1.46 Å. At a charge of +3, it has 5 O at 1.72 to 2.01 Å, where Zr had 6 O at 2.09 Å (of which 1 O is now 2.66 Å away), and lies 0.6 Å off the site, and one O atom has moved 1.5 Å off its site, and two O have formed a bond of 1.40 Å.", "The defect's own relaxation in DD-RSH-CAM gained 0.13 eV at +3, 0.43 eV at +2, 0.06 eV at +1, 1.01 eV at 0 and 0.01 eV at −1. With self-interaction taken out, the study in r²SCAN traps a hole 0.99 eV from the valence-band top, at a charge of 0. Methods can differ by half an eV or more on such a carrier, even on one structure.", "At a charge of 0 the defect can capture an electron from the conduction-band bottom, which frees 4.78 eV. The atoms then move, by 4.1 amu^½ Å in mass-weighted distance, and give 1.72 eV to phonons, so the emission peaks at 3.06 eV. Of that relaxation, 0.41 eV is the correction for the cell's size, mostly for the ions' polarisation beyond it. The motion and its forces are only those within the cell. By the forces that set off that motion, the phonons' mean energy is 52 meV, and so the Huang–Rhys factor is 33. That makes the band 0.71 eV wide at half its height in the cold, and 0.81 eV at 300 K. The two states' parabolas cross 1.4 eV up, which is the classical barrier to capture without light. Any error in DD-RSH-CAM's gap passes into these energies. Stiff modes rule the phonons' mean energy, so the Huang–Rhys factor is a lower bound. This hybrid's light, as it's calculated here, wasn't checked against measurement.", "The search didn't go past a charge of +3, at which two O are bonded to each other. Such a state can often take a further hole, so a higher charge may be stable.", "The search can miss holes that are trapped on separate anions, and the hybrid was given a further start for them only where its notes say so, on one choice of atoms. So a state with several holes may lie lower than any here, by some tenths of an eV or more, which would move or add levels on the valence band's side.", "At a charge of +3 or +2, some of the holes are in a bond between the host's own O atoms. In DD-RSH-CAM the lowest such bond that we found in the perfect crystal, calculated likewise, has its own level (+2/0) 0.93 eV above the valence-band top. To move two of the defect's holes into one far away would cost 1.03 eV at +3 (by that bond's energy in the first supercell) and 1.13 eV at +2 (by that bond's energy in the first supercell). The perfect crystal wasn't tried with several such bonds, which may attract each other, so a level at which a second one forms may still be the host's.", "This Al has no valence electron left to give once the defect's charge is −1, so at +3 the further holes are on the host's atoms."]}, "run_times": ["HSE06 single point, with a search for lower states, in our DFT code (72 atoms): 20 s on one H200.", "HSE06 relaxation, with a search for lower states, in our DFT code (72 atoms): 18 s on one H200.", "HSE06 band edges of the host in our DFT code (6 atoms): 9 s on 16 vCPUs (AMD EPYC).", "HSE06 relaxation of the host's own cell in our DFT code (6 atoms): 38 s on 8 vCPUs (Intel Xeon).", "HSE06 band edges of the host in our DFT code (6 atoms): 15 s on 8 vCPUs (AMD EPYC).", "HSE06 relaxation, with a search for lower states, in our DFT code, 8 runs (72 atoms): 542 to 5,588 s each on 8 vCPUs (AMD EPYC, Intel Xeon).", "DD-RSH-CAM single point, with a search for lower states, in our DFT code (72 atoms): 28 s on one H200.", "DD-RSH-CAM relaxation, with a search for lower states, in our DFT code (72 atoms): 21 s on one H200.", "DD-RSH-CAM band edges of the host in our DFT code (6 atoms): 15 s on 16 vCPUs (AMD EPYC).", "DD-RSH-CAM relaxation of the host's own cell in our DFT code (6 atoms): 37 s on 8 vCPUs (AMD EPYC).", "DD-RSH-CAM band edges of the host in our DFT code (6 atoms): 45 s on 8 vCPUs (Intel Xeon).", "DD-RSH-CAM relaxation, with a search for lower states, in our DFT code, 7 runs (72 atoms): 1,510 to 7,376 s each on 8 vCPUs (AMD EPYC, Intel Xeon).", "HSE06 single point, with a search for lower states, in our DFT code (72 atoms): 161 s on 8 vCPUs (AMD EPYC).", "DD-RSH-CAM single point, with a search for lower states, in our DFT code (72 atoms): 734 s on 8 vCPUs (Intel Xeon).", "HSE06 single point of a reference in our DFT code, 2 runs (1 to 2 atoms): 11 to 41 s each on 8 vCPUs (AMD EPYC).", "r²SCAN single point, with a search for lower states, in our DFT code, 4 runs (72 atoms): 51 to 138 s each on 8 vCPUs (AMD EPYC, Intel Xeon).", "r²SCAN single point of a reference in our DFT code, 2 runs (1 to 2 atoms): 3 to 8 s each on 8 vCPUs (AMD EPYC)."]}